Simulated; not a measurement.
{"formula": "Sr3In2Sn", "space_group": "Cmmm", "property": "optical response and colour of a metal", "method": {"name": "r²SCAN", "program": "dft", "known_error": "In our tests on 21 metals, its reflectance near 633 nm missed the measured one by 4 percentage points in the median, but by 19 to 28 in copper, TiN and AuAl₂, and in an earlier test by 38 in VN."}, "notes": ["The spectrum is that of independent particles, without local fields or spin–orbit coupling. The free electrons' damping isn't calculated, but taken as 0.1 eV. The transitions between bands are smeared by 0.1 eV, and their lifetimes, which would smooth peaks and dips, are left out.", "A reflectance is a flat surface's at normal incidence, and the colour is that of its mirror reflection in daylight. They and ε are means over polarisations. The film is free-standing and has that mean ε, and the sunlight is AM1.5G. The sphere is far smaller than the wavelength, and a value for a range is a mean over photon energy. The dip is the lowest clear local minimum from 390 to 750 nm, and its place is only rough.", "The lowest plasmon is taken as the first energy at which ε₁ rises through zero with an ε₂ under 2, or under 5 if that zero is sharp. The strongest peak of energy loss can lie far higher. Over 8 eV ε₁ often grazes zero, so the plasmon can be many eV wide, and another zero could have counted. Its energy hasn't been tested against measurement."], "values": {"unscreened_plasma_energy_of_free_electrons_eV": 3.79, "least_unscreened_plasma_energy_over_polarisations_eV": 2.47, "polarisation_of_plasmon_and_onset": "along c", "lowest_plasmon_eV": 10.62, "interband_onset_eV": null, "reflectance_percent": {"450 nm": 58, "550 nm": 51, "633 nm": 66, "650 nm": 67}, "permittivity_at_633_nm": {"ε1": -8.7, "ε2": 10}, "dip_in_reflectance": {"wavelength_nm": 530, "reflectance_percent": 49}, "interband_ε2": {"0.5 eV": 47, "0.75 eV": 67, "1 eV": 41, "1.25 eV": 24, "1.5 eV": 19, "2 eV": 9.8, "3 eV": 6.7, "5 eV": 4.1}, "plasmonic_quality_−ε1/ε2_at_633_nm": 0.83, "colour_CIELAB": {"L*": 79, "a*": 10, "b*": -1, "C*": 10}, "sunlight_absorbed_by_an_opaque_piece_percent": 35, "daylight_through_a_10_nm_film_percent": 40, "width_of_hyperbolic_range_eV": 0.0, "absorption_of_a_small_sphere_in_water_um2_per_um3": {"400 to 700 nm": 28, "700 to 1350 nm": 5.1}, "mean_interband_ε2_from_800_to_2500_nm": 40}, "structure": {"cell": {"a": 5.756, "b": 17.725, "c": 3.913}, "sites": [["Sr", "2a", 0, 0, 0], ["Sr", "4i", 0, 0.3405, 0], ["In", "4j", 0, 0.1814, 0.5], ["Sn", "2c", 0.5, 0, 0.5]], "relaxed_in": "r²SCAN", "starting_structure": "a calculated one from the Alexandria database"}, "ground_state": {"method": "r²SCAN", "program": "dft", "energy_above_hull_meV_per_atom": 96, "magnetic_order": "none"}, "notes_on_the_results": {"notes": ["The free electrons' plasma energy is 3.79 eV (3.2 along a, 2.5 along b and 5.2 along c). The plasmon is given for light polarised along c, where the crystal conducts best. That polarisation's ε₁ first rises through zero at 4.99 eV, but with an ε₂ of 3.9 that is too damped to count as a plasmon. With such a loss a zero counts only if its width is under a fifth of its energy, and this one's width is 4.41 eV. The lowest zero that is sharp, or has little loss, is the plasmon at 10.62 eV.", "Up to 8 eV, the mean ε₂ of the transitions between bands has local peaks of 68 at 0.8 eV, 11 at 2.5 eV and 4.9 at 5.2 eV. For light polarised along c, the ε₂ of the transitions between bands is already over 1 at 0.3 eV, the lowest energy that is looked at, so no onset is given. A clear window, in which it stays under 1 just above the plasmon, is looked for only where the plasmon lies under 5 eV.", "At 633 nm, depending on the polarisation, it reflects 61% along a, 66% along b and 69% along c, a contrast of 8 points.", "Between 0.5 and 5 eV, a small sphere of it in water absorbs with its most prominent peak at 2.24 eV, where its cross-section for each volume is 29 μm² per μm³ and ε is −3.7 + 5.9i for the polarisation that absorbs most. By 5 eV that cross-section has risen further, to 85. The sphere's plasmon needs ε₁ near −3.5 and a small ε₂.", "From 0.3 eV, the lowest energy that is looked at, to 0.82 eV, ε₁ is negative for one polarisation and positive for another, and that is the widest of several such stretches. But to count as hyperbolic it has to be larger in size than ε₂ in both, and no such range is 0.05 eV wide. Within that stretch it comes nearest at 0.58 eV, where ε is 23 + 45i along a, 45 + 55i along b and −78 + 61i along c."]}, "run_times": {"this_property": ["r²SCAN single point with independent-particle optics (6 atoms, 288 k-points, 144-point k-mesh for the optics, 106 bands, k·p interpolation between the k-points): 88 s on 4 vCPUs (AMD EPYC)."]}}